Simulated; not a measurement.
{"formula": "Li4Eu3Bi4", "space_group": "Immm", "property": "relaxed structure and formation energy", "method": {"name": "r²SCAN+rVV10", "program": "our DFT code"}, "notes": ["A learned potential took the relaxation's first steps, and DFT finished it. No distortion of lower symmetry was looked for, except any that an order of spins or orbitals brings, so the crystal may be unstable against one.", "The hull is built from a list of measured and predicted phases of these elements, in the same method. Most of those were relaxed by a learned potential and then loosely by DFT, which in a few left the potential's cell as it was.", "Without spin–orbit coupling, which lowers free atoms of Tl, Pb, Bi and Po, the cohesive energy is too high.", "The states at the Fermi level are averaged over about 0.1 eV.", "A label such as Eu1 counts that element's sites, in the structure's order.", "Our list of phases has no other structure of this formula, so none was compared.", "r²SCAN puts Eu's filled 4f levels too high, which narrows the gap of a compound of divalent Eu or closes it, and its volume can be 5% too small."], "caution": "Some of these results are doubtful; see the notes after them.", "values": {"formation_energy_eV_per_atom": -0.902, "energy_above_hull_meV_per_atom": 0, "cohesive_energy_eV_per_atom": 3.07, "band_gap_eV": 0.0, "states_at_fermi_level_per_eV_per_atom": 0.34, "unenhanced_sommerfeld_coefficient_mJ_per_K2_per_mol_of_atoms": 0.81, "density_g_per_cm3": 7.69, "volume_Å3_per_atom": 25.89, "magnetic_order": "ferromagnetic", "kind_of_order_is_decided_in_this_method": false, "net_moment_μB_per_formula_unit": 20.67, "formation_energy_with_spin_orbit_eV_per_atom": -0.891, "band_gap_with_spin_orbit_eV": 0.0, "states_at_fermi_level_with_spin_orbit_per_eV_per_atom": 0.45, "dimensions_of_bonding": 3, "is_polar": false, "nearest_neighbours_Å": {"Li–Bi": 2.86, "Eu–Bi": 3.27, "Li–Eu": 3.43}, "neighbours": {"Li": "4 Bi (3 at 2.86 and 1 at 2.91 Å), 1 Li at 2.90 Å and 3 Eu at 3.43 Å", "Eu1": "6 Bi (4 at 3.27 and 2 at 3.38 Å) [octahedron, angles 86 to 94°]", "Eu2": "6 Li at 3.43 Å, 6 Bi (2 at 3.44 and 4 at 3.48 Å) and 1 Eu at 3.98 Å [2 more Bi at 4.05 Å]", "Bi1": "2 Li at 2.86 Å, 1 Bi at 3.14 Å and 6 Eu (2 at 3.27 and 4 at 3.48 Å)", "Bi2": "6 Li (4 at 2.86 and 2 at 2.91 Å) and 3 Eu (1 at 3.38 and 2 at 3.44 Å) [2 more Eu at 4.05 Å]"}, "lowest_mixture_of_other_formulas": [{"formula": "Li7Eu4Bi6", "space_group": "C2/m", "share_of_atoms": 0.618, "formation_energy_eV_per_atom": -0.868, "structure_is_from": "the Materials Project"}, {"formula": "LiEuBi", "space_group": "Pnma", "share_of_atoms": 0.327, "formation_energy_eV_per_atom": -0.974, "structure_is_from": "the Materials Project"}, {"formula": "EuBi2", "space_group": "Cmcm", "share_of_atoms": 0.054, "formation_energy_eV_per_atom": -0.763, "structure_is_from": "the Materials Project"}], "energy_above_that_mixture_meV_per_atom": -5}, "structure": {"cell": {"a": 4.773, "b": 7.599, "c": 15.707}, "sites": [["Li", "8l", 0, 0.3089, 0.3246], ["Eu", "2a", 0, 0, 0], ["Eu", "4j", 0.5, 0, 0.3733], ["Bi", "4h", 0, 0.2066, 0.5], ["Bi", "4i", 0, 0, 0.2154]], "relaxed_in": "r²SCAN+rVV10", "before_relaxation": {"source": "a calculated one from the Open Quantum Materials Database", "space_group": "Immm", "cell": {"a": 4.794, "b": 7.486, "c": 15.728}, "sites": [["Li", "8l", 0, 0.3077, 0.3252], ["Eu", "2a", 0, 0, 0], ["Eu", "4j", 0.5, 0, 0.3719], ["Bi", "4h", 0, 0.2046, 0.5], ["Bi", "4i", 0, 0, 0.2144]]}}, "notes_on_the_results": {"notes": ["The values with spin–orbit coupling rest on a further run, with no atom moved and the spins started along c. All the others leave it out. In our tests on six compounds, our DFT code and VASP differed by 0.01 eV per atom on average in the coupling's effect on the formation energy. The coupling's change in the states at the Fermi level is only rough, above all near a band's edge, since its tetrahedra aren't corrected for the bands' curvature.", "The formation energy is relative to bcc Li, distorted bcc Eu (antiferromagnetic in r²SCAN+rVV10) and rhombohedral Bi.", "The relaxed crystal is itself among the listed phases, one built by analogy with a form of Li₄Ba₃Bi₄.", "The magnetic order is undecided, since the lowest states are too close to rank with confidence.", "r²SCAN+rVV10 can choose the wrong magnetic order in a metal."], "on_the_method": {"known_error": "On compounds with a large volume per atom in our tests, it missed measured formation enthalpies by 0.06 eV per atom and volumes by 1.7% on average. Its competing phases and elements may have used any of our builds. Put on one zero, their energies agreed within 0.13 meV per atom in nine of ten, but about one magnetic run in fifty ended in another state."}}, "run_times": {"relaxation_and_ground_state": ["The learned potential PET-OMat, first guess at the structure, which DFT may not use (11 atoms): 9 s on 4 vCPUs (AMD EPYC).", "Our DFT code, r²SCAN+rVV10 single point (11 atoms, 45 k-points, spin-polarised): 10 s on 4 vCPUs (AMD EPYC).", "Our DFT code, r²SCAN+rVV10 single point, 18 runs (spin-polarised): from 6 s (11 atoms, 240 k-points, light settings) to 2.3 min (22 atoms, 200 k-points) on 16 vCPUs, summing to 9.2 min.", "Our DFT code, r²SCAN+rVV10 relaxation (11 atoms, 135 k-points, spin-polarised, 5 steps): 21 s on 16 vCPUs (Intel Xeon).", "Our DFT code, r²SCAN+rVV10 single point with band energies (11 atoms, 400 k-points, bands at 175 k-points, spin-polarised): 36 s on 16 vCPUs (Intel Xeon).", "Our DFT code, r²SCAN+rVV10 single point with density of states (11 atoms, 72 k-points, 576-point k-mesh for the density of states, spin-polarised): 9 s on 16 vCPUs (AMD EPYC).", "Our DFT code, r²SCAN+rVV10+SOC single point with density of states (11 atoms, 72 k-points, 576-point k-mesh for the density of states): 32 s on 16 vCPUs (AMD EPYC).", "Together these used 2.9 vCPU-hours."]}}